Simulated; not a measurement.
{"formula": "C13H13N3O6", "space_group": "P-1", "property": "orbital make-up of the electronic states", "method": {"name": "r²SCAN+rVV10, with Löwdin's projections of the states", "program": "our DFT code", "known_error": "In our tests on 61 crystals, our DFT code and VASP agreed within 0.05 eV on a centre and 1 point on a share nine times in ten, but another choice of orbitals often changes a share by 10 to 60% of itself, and typically moves a centre by 0.1 eV, or by 0.3 for an early metal's d and 0.7 for a metal's p."}, "notes": ["Our DFT code projects the states on free atoms' orbitals, made orthogonal by Löwdin's method, and our own script averages over energy, so counts and shares are approximate.", "A shell's centre is the mean energy of the middle 80% of its filled states, over all its element's atoms, and its marks are the means around their 10% and 90% points. Its count includes its share of the bonds, so a formally empty shell has one too.", "What a shell has below the lowest energy that is counted, as in the 2s bands of N, O and F, is left out, so its count can be short.", "Energies are from the valence-band top, and states are counted down to −12 eV. A shell may have gaps between its marks, so its centre is a mean and needn't be a level. Weight in a distant band can pull a mark far out, and the centre too.", "The shares of the highest filled and the lowest empty state are means over any states that are degenerate with them. Those within 0.3 eV can differ, since a flatter band nearby can outweigh that state.", "The rest of the states lies in shells that aren't named, such as most elements' outer s, or in no orbital, as between the atoms.", "The remaining notes are on the crystal's structure and ground state.", "In a crystal of molecules, the gap in r²SCAN+rVV10 was typically 35 to 45% narrower than by G₀W₀ in our tests."], "structure": {"cell": {"a": 8.414, "b": 8.625, "c": 10.284, "alpha": 113.36, "beta": 110.14, "gamma": 91.18}, "sites": [["C", "2i", 0.0068, 0.411, 0.1144], ["C", "2i", 0.0161, 0.7539, 0.57], ["C", "2i", 0.051, 0.4644, 0.7867], ["C", "2i", 0.0884, 0.7542, 0.9679], ["C", "2i", 0.1198, 0.1991, 0.5433], ["C", "2i", 0.2037, 0.4979, 0.7686], ["C", "2i", 0.2315, 0.7992, 0.9448], ["C", "2i", 0.269, 0.3482, 0.6737], ["C", "2i", 0.2883, 0.6702, 0.8488], ["C", "2i", 0.3654, 0.4011, 0.5929], ["C", "2i", 0.3857, 0.2798, 0.7843], ["C", "2i", 0.4222, 0.7842, 0.3623], ["C", "2i", 0.4797, 0.1479, 0.7064], ["H", "2i", 0.0257, 0.6633, 0.2771], ["H", "2i", 0.0396, 0.2896, 0.3664], ["H", "2i", 0.0616, 0.1434, 0.5989], ["H", "2i", 0.0799, 0.6542, 0.5152], ["H", "2i", 0.1145, 0.8676, 0.6534], ["H", "2i", 0.1237, 0.4407, 0.1004], ["H", "2i", 0.1775, 0.0986, 0.4803], ["H", "2i", 0.3005, 0.9304, 1.0037], ["H", "2i", 0.3059, 0.2232, 0.8241], ["H", "2i", 0.3888, 0.0324, 0.6141], ["H", "2i", 0.4302, 0.8946, 0.2153], ["H", "2i", 0.431, 0.6279, 0.4726], ["H", "2i", 0.4793, 0.3872, 0.8843], ["O", "2i", 0.0831, 0.158, 0.8932], ["O", "2i", 0.133, 0.0272, 0.1572], ["O", "2i", 0.2849, 0.8224, 0.3681], ["O", "2i", 0.3199, 0.5035, 0.5385], ["O", "2i", 0.4386, 0.3591, 0.1489], ["O", "2i", 0.4638, 0.8657, 0.8343], ["N", "2i", 0.042, 0.8843, 0.0853], ["N", "2i", 0.4493, 0.729, 0.8427], ["N", "2i", 0.5032, 0.3246, 0.5755]], "relaxed_in": "r²SCAN+rVV10", "starting_structure": "a measured one from the Crystallography Open Database"}, "values": {"filled_shells": {"C 2p": {"electrons_per_atom": 2.7, "centre_eV": -4.38, "lower_mark_eV": -9.0, "upper_mark_eV": -1.1}, "H 1s": {"electrons_per_atom": 0.7, "centre_eV": -4.65, "lower_mark_eV": -9.6, "upper_mark_eV": -1.7}, "O 2p": {"electrons_per_atom": 4.4, "centre_eV": -3.0, "lower_mark_eV": -7.7, "upper_mark_eV": -0.5}, "N 2p": {"electrons_per_atom": 2.5, "centre_eV": -6.69, "lower_mark_eV": -10.0, "upper_mark_eV": -1.3}}, "shares_within_0.3_eV_of_the_valence_band_top_percent": {"O 2p": 71, "C 2p": 17, "N 2p": 6, "H 1s": 3, "the rest": 3}, "shares_within_0.3_eV_of_the_conduction_band_bottom_percent": {"O 2p": 42, "C 2p": 28, "N 2p": 26, "the rest": 3}, "shares_of_the_highest_filled_state_percent": {"O 2p": 73, "C 2p": 17, "N 2p": 6, "H 1s": 2, "the rest": 2}, "shares_of_the_lowest_empty_state_percent": {"O 2p": 38, "C 2p": 36, "N 2p": 23, "the rest": 3}}, "ground_state": {"method": "r²SCAN+rVV10", "program": "our DFT code", "energy_above_hull_meV_per_atom": 383, "magnetic_order": "none"}, "notes_on_the_results": {"notes": ["The remaining notes are on the crystal's structure and ground state.", "Its volume ends 7% smaller than in the measured structure from which it began. The calculation leaves out thermal and zero-point expansion."]}, "run_times": {"this_property": ["Our DFT code, r²SCAN+rVV10 single point with density of states (70 atoms, 48 k-points, 7×7×7 k-mesh for the density of states): 3.1 min on 16 vCPUs (AMD EPYC)."]}}